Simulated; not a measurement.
{"property": "capture of carriers at a defect's level", "host": "monoclinic HfO₂", "formula": "HfO2", "space_group": "P2_1/c", "defect": "Ca on a site of Hf next to Si on a site of Hf", "symbol": "Ca_Hf–Si_Hf", "level": "(0/-1)", "series": ["Capture at the levels of Ca_Hf–Si_Hf in monoclinic HfO₂", "Capture at the (0/-1) level of Ca_Hf in monoclinic HfO₂, alone and with a neighbouring defect", "Capture at the (0/-1) level of Si_Hf in monoclinic HfO₂, alone and with a neighbouring defect"], "method": "Every value is calculated by DFT, and not measured, in our plane-wave PAW DFT code. Each is under its method's name: the screened hybrid HSE06; DD-r²SCAN, which is r²SCAN with a share of 1/ε∞ = 0.22 of unscreened exact exchange; the middle-range hybrid HISS; or plain r²SCAN, whose gap is too narrow. The cell has 144 sites, on r²SCAN's lattice, with one mean-value k-point and smooth cutoffs centred on 510 eV (HSE06 and HISS) and 540 eV (DD-r²SCAN and r²SCAN). Each charge's start came from a search of many sites, shapes and spins in r²SCAN and HSE06, on an earlier build. HSE06 relaxed those starts. To find two states that a downhill path joins, one charge's structure is then given the other charge and relaxed. Each method relaxed both states at those spins, and followed each along the line through the minima, with closed shells kept unpolarised. Lower electronic states were searched for at both minima's structures, and not at the other points. The points take a looser SCF tolerance than the default, which moved a test's energy by under 0.2 meV. Where the carrier leaves its orbital on the defect, the difference of the two curves is extended as a straight line. Levels have Kumagai and Oba's correction (Phys. Rev. B 89, 195205), and count from that method's own band edges. The ions beyond the cell are added, as a second vibration that a point charge displaces, to the relaxation energies, Huang–Rhys factors, light, barriers and cross-sections. Cross-sections follow Alkauskas, Yan and Van de Walle (Phys. Rev. B 90, 075202), on each method's anharmonic curves. All take HSE06's electron–phonon coupling with the bands within 26 meV of the edge, uncorrected for the cell's charge, and a point charge's Sommerfeld factor at HSE06's harmonic mean mass. That analysis is by our own code. There is no spin–orbit coupling, dispersion term, vibrational entropy or narrowing of the gap by vibrations.", "lab_check": {"result": "This kind missed most of the marks that were set before it was compared with measurements. Only its levels passed. The figures are HSE06's, mostly for Si, Ge and GaN, and no gate oxide or silicon nitride was checked.", "levels": "Passed in HSE06 and DD-r²SCAN, and missed in the other two. 55 of 57 were found, and missed by 0.13 eV on average (10% of the gap), and by up to 0.67. DD-r²SCAN's missed by 0.13, HISS's by 0.18 and r²SCAN's by 0.28. Differences within a host missed by 0.14 eV, which is 90% of their mean size, though those over 0.2 eV had the right sign in 93% of pairs. The only three in oxides (Ga₂O₃ and ZnO) were all about 0.4 eV too shallow (34 to 71% of their depth). HSE06's gaps of GaN and AlN are 8% too narrow, and the other hybrids' 5 to 16% too wide. Oxides' gaps may be further off.", "relaxation_energies": "Missed. 20 were too large by 0.17 eV on average (53% of the measured mean), as an offset and not a factor, and the other hybrids' were larger still. In GaN about 0.07 eV of that comes from how the measured ones are defined. Changes within a host were good to 28%, and those over 0.1 eV had the right sign in 96% of pairs. Ten phonon energies were 37% too low, largely as they leave out the ions beyond the cell.", "light": "Missed. All 16 energies were too low, by 0.45 eV on average (17%; DD-r²SCAN's missed by 12% and HISS's by 11%) and by up to 1.3 in ZnO, though changes over 0.2 eV within a host all had the right sign. Ten widths in GaN were within 11% on average, but their order was unreliable.", "cross_sections": "Missed badly. 30 of 44 got a value. The 16 that release under three times their relaxation energy were off by a median factor of 10, and by up to 10⁵. The other 14 were off by a median factor of about 6,000, and by up to 10¹⁰ or more, nearly all too low, as were all 7 at attractive centres.", "barriers": "Missed. The cross-sections' own had a value for only 11, which missed by 0.02 eV on average, or as much as their size. Of the 16 classical barriers on the curves, 8 were under 0.1 eV, and the rest were 0.12 to 2.3 eV. So a high barrier or a small cross-section here doesn't show that the real capture is slow."}, "known_error": "A random sample, of 69 levels of 25 defects, was repeated in HSE06 in a cell about twice as large, at one k-point. In gaps over 2 eV the levels moved by 0.3% of the gap on average, the relaxation energies by 1.5% of their mean and the barriers by 5% of theirs. In narrower gaps those were 1.3%, 7% and 27%, the last mostly in a few cases. Cross-sections typically moved under twofold, but at worst by over 10⁵ (in Ge). By the later, fuller set of those repeats, about one in nine distances between the minima, and one in seven Huang–Rhys factors, moved by 10% or more. Searching 26 crossings in all coordinates changed their barriers by about 20% of their mean, and lowered 5 by over 0.1 eV. In a small cell, VASP's HSE06 repeated 172 sums of the two relaxation energies to 0.3% of their mean in the wider gaps, and to 0.5% in the narrower. In one more it ended in another electronic state, and was 55% higher. A barrier that rests on an extended curve is rough. Searching 61 defects again, with three times the random moves, found a lower state at 7 of their 183 stable charges (4%).", "definitions": "Q is the mass-weighted distance along the straight line from the higher charge's minimum (x = 0) to the lower's (x = 1). A charge's relaxation energy is its energy at the other's structure above its own minimum. Its phonon energy is from the cell's curvature along Q about that minimum, and its Huang–Rhys factor counts the phonons in its relaxation. A barrier on the curves is the least classical energy at which the two states meet, with the carrier at its band's edge. Tunnelling or a crossing off the line can make a real activation energy far lower, and a repulsive centre's field adds to it. Marcus's is (released − λ)²/4λ, for the mean relaxation energy λ, where the two are within twofold. A capture is inverted if it releases more than the final charge's relaxation energy. Light's energies are vertical ones, between the level and that band's edge. They're given where they lie in the gap and both charges keep the carrier on the defect, and don't show that it glows. A width is at half height, for a Gaussian. It takes one vibration along the line for all those in the cell, and so is narrower than they would give wherever soft and stiff ones both take part. A cross-section is for direct capture by many phonons alone, into one final structure, and is the coefficient over √(3kT/m), with the density-of-states mass. It leaves out capture through excited or hydrogen-like states, other vibrations, Auger capture and light, so a real one can be far larger. The carrier is taken to be in its band, though many oxides trap holes by themselves. A host's atom between the sites, with an empty site beside it, has sometimes just swung aside by about 1 Å, with its bonds whole. A small v is a vacancy.", "notes_with_values_in_HSE06_unless_they_name_another_method": ["In this host HSE06 traps a hole with no defect, about 0.11 eV from its band's edge. So a defect binds one only by as much as its level is deeper than that.", "Some of these results are doubtful; see the notes after them."], "band_gap_eV": {"HSE06": 5.72, "DD-r²SCAN": 6.58, "HISS": 6.58, "r²SCAN": 4.59}, "level_above_valence_band_eV": {"HSE06": 1.8, "DD-r²SCAN": 2.09, "HISS": 2.44, "r²SCAN": 0.77}, "distance_between_the_minima_u½Å": {"HSE06": 3.66, "DD-r²SCAN": 3.62, "HISS": 3.58, "r²SCAN": 3.78}, "longest_move_of_an_atom_Å": {"HSE06": 0.38, "DD-r²SCAN": 0.38, "HISS": 0.38, "r²SCAN": 0.4}, "part_of_each_relaxation_energy_from_ions_beyond_the_cell_eV": 0.28, "states": [{"charge": 0, "net_spin_μB": 0, "structure_in_HSE06": "One O lies between the sites, with 1 O at 1.45 Å, 1 Si at 1.80 Å and 2 Hf at 2.38 to 2.86 Å. One Ca lies on a 7-fold site of Hf, with 6 O at 2.18 to 2.36 Å. One Si lies 0.56 Å from a 7-fold site of Hf, with 5 O at 1.65 to 1.81 Å. A 3-fold site of O is empty, 1.20 Å from the O, 2.03 Å from the Ca and 2.46 Å from the Si.", "relaxation_energy_eV": {"HSE06": 2.46, "DD-r²SCAN": 2.56, "HISS": 3.08, "r²SCAN": 1.4}, "phonon_energy_meV": {"HSE06": 65, "DD-r²SCAN": 65, "HISS": 71, "r²SCAN": 56}, "Huang_Rhys_factor": {"HSE06": 37.0, "DD-r²SCAN": 39.0, "HISS": 43.0, "r²SCAN": 23.0}}, {"charge": -1, "net_spin_μB": 1, "structure_in_HSE06": "One Ca lies on a 7-fold site of Hf, with 7 O at 2.18 to 2.78 Å. One Si lies 0.46 Å from a 7-fold site of Hf, with 5 O at 1.66 to 1.84 Å. Those two atoms are 3.96 Å apart.", "relaxation_is_a_rough_one_from_an_extended_curve_in": "HSE06, HISS and r²SCAN", "relaxation_energy_eV": {"HSE06": 4.12, "DD-r²SCAN": 4.32, "HISS": 4.54, "r²SCAN": 3.68}, "phonon_energy_meV": {"HSE06": 38, "DD-r²SCAN": 39, "HISS": 41, "r²SCAN": 34}, "Huang_Rhys_factor": {"HSE06": 100.0, "DD-r²SCAN": 110.0, "HISS": 110.0, "r²SCAN": 100.0}}], "electron_capture": {"reaction": "Ca_Hf–Si_Hf(0) + e⁻ → Ca_Hf–Si_Hf(-1)", "centre": "neutral", "energy_released_eV": {"HSE06": 3.92, "DD-r²SCAN": 4.49, "HISS": 4.14, "r²SCAN": 3.81}, "barrier_rests_on_an_extended_curve_in": "HSE06, HISS and r²SCAN", "barrier_on_the_curves_eV": {"HSE06": 0.0, "DD-r²SCAN": 0.0, "HISS": 0.01, "r²SCAN": "0.0 to 0.3, by where the extension begins"}, "Marcus's_barrier_eV": {"HSE06": 0.03, "DD-r²SCAN": 0.08, "HISS": 0.01}, "emitted_light_eV": {"DD-r²SCAN": 0.18}, "no_cross_section": "No usable electron–phonon coupling was obtained."}, "hole_capture": {"reaction": "Ca_Hf–Si_Hf(-1) + h⁺ → Ca_Hf–Si_Hf(0)", "centre": "attractive", "energy_released_eV": {"HSE06": 1.8, "DD-r²SCAN": 2.09, "HISS": 2.44, "r²SCAN": 0.77}, "barrier_on_the_curves_eV": {"DD-r²SCAN": 0.06, "HISS": 0.07}, "Marcus's_barrier_eV": {"HSE06": 0.17, "DD-r²SCAN": 0.13, "HISS": 0.12}, "absorbed_light_that_frees_the_carrier_eV": {"DD-r²SCAN": 6.4}, "no_cross_section": "No usable electron–phonon coupling was obtained."}, "agreement_between_methods": {"the_level_lies": {"in the gap's lower half": "HSE06, DD-r²SCAN, HISS and r²SCAN"}, "the_lower_barrier_on_the_curves_is": {"the electron's": "HSE06, DD-r²SCAN and HISS"}, "the_electron's_capture_is": {"not inverted": "HSE06 and HISS", "inverted": "DD-r²SCAN and r²SCAN"}, "the_hole's_capture_is": {"not inverted": "HSE06, DD-r²SCAN, HISS and r²SCAN"}, "range_of_λ_among_the_hybrids_as_percent_of_its_mean": 15}, "atoms_in_HSE06": {"orbital_that_takes_the_carrier": "By Löwdin's projections at x = 0.5 and one k-point, which can make like atoms differ, it has 44% on O1 (mostly p) and 41% on O2 (mostly p), and 1% on the half of the atoms that is furthest from the defect.", "bonds_and_near_distances_that_change_most_Å_from_0_to_-1": ["O1–O2 1.447 → 2.104", "O1–Ca1 3.219 → 2.777", "O1–Hf2 2.863 → 3.098", "Hf3–O2 2.249 → 2.099", "O2–Hf2 2.287 → 2.151", "Hf1–O1 2.378 → 2.244"], "columns": "atom | place at x = 0, in Å from the defect's middle | move to x = 1, in Å | moments at x = 0 and 1, in μB | Bader charges likewise", "nearest_atoms": ["O1 | 0.98 -0.14 0.35 | -0.37 0.04 -0.04 | 0.00 0.47 | -0.83 -1.21", "Ca1 | -1.83 1.39 0.00 | 0.09 -0.05 -0.01 | 0.00 0.01 | 1.60 1.60", "Si1 | 0.96 -1.64 -0.64 | -0.05 0.11 0.04 | 0.00 0.01 | 3.29 3.28", "O2 | 2.14 -0.02 1.21 | 0.26 0.10 0.18 | 0.00 0.44 | -0.77 -1.08", "O3 | -0.57 -2.25 -0.63 | -0.01 -0.02 -0.04 | 0.00 0.01 | -1.54 -1.53", "O4 | 2.02 -2.59 -1.59 | -0.03 0.03 0.03 | 0.00 0.00 | -1.55 -1.53", "O5 | 0.43 -0.59 -2.01 | -0.02 -0.01 -0.09 | 0.00 0.02 | -1.49 -1.48", "O6 | 1.68 -2.48 0.80 | -0.01 0.07 0.02 | 0.00 0.00 | -1.51 -1.51", "O7 | -0.61 3.04 -0.74 | -0.01 0.02 0.00 | 0.00 0.00 | -1.35 -1.35", "O8 | -2.52 -0.13 -1.47 | -0.01 -0.01 -0.01 | 0.00 0.00 | -1.41 -1.41", "O9 | -1.02 2.10 1.99 | 0.04 -0.01 -0.02 | 0.00 0.00 | -1.35 -1.36", "Hf1 | 0.64 1.13 2.34 | 0.04 -0.11 -0.08 | 0.00 0.00 | 2.73 2.75", "O10 | -3.48 2.63 1.09 | 0.02 -0.02 -0.01 | 0.00 0.00 | -1.40 -1.41", "O11 | -2.99 -0.19 1.26 | 0.00 -0.01 0.00 | 0.00 0.00 | -1.40 -1.40", "Hf2 | 3.30 1.48 -0.06 | -0.03 -0.04 0.03 | 0.00 0.00 | 2.76 2.77", "Hf3 | 2.85 -1.60 2.64 | 0.01 0.05 -0.01 | 0.00 0.01 | 2.76 2.76"]}, "curves_in_HSE06": {"columns": "x | Q in u½Å | the cell's energy in eV above its own minimum, of Ca_Hf–Si_Hf(0) | of Ca_Hf–Si_Hf(-1). Brackets mark a point that the curve leaves out, as one charge's electrons are changing their state there or before it, and a dash one that wasn't obtained.", "points": ["-0.48 | -1.77 | 2.659 | –", "-0.38 | -1.40 | 1.447 | –", "-0.27 | -0.99 | 0.630 | –", "-0.18 | -0.66 | 0.255 | (4.328)", "0.00 | 0.00 | 0.000 | (3.871)", "0.25 | 0.92 | 0.307 | 1.984", "0.50 | 1.83 | 0.952 | 0.756", "0.75 | 2.75 | 1.639 | 0.163", "1.00 | 3.66 | 2.173 | 0.000", "1.22 | 4.48 | (2.475) | 0.103", "1.55 | 5.68 | (2.756) | 0.541", "1.94 | 7.09 | – | 1.310", "2.46 | 9.00 | – | 2.654"]}, "host_crystal": {"primitive_cell_Å": ["5.1136 0.0000 -0.0068", "0.0000 5.1816 0.0000", "-0.8647 0.0000 5.2237"], "supercell_matrix": [[-1, 2, -1], [1, 2, 1], [2, -1, -1]], "nearest_image_Å": 12.4, "means_over_directions_in_r²SCAN": {"optical_permittivity": 4.55, "static_permittivity": 17.6, "mean_longitudinal_optical_phonon_meV": 83}, "masses_of_one_band_and_valley_in_HSE06": {"electron": {"density_of_states": 1.6, "harmonic_mean": 1.3}, "hole": {"density_of_states": 3.1, "harmonic_mean": 2.7}}}, "notes_on_the_results": {"notes_with_values_in_HSE06_unless_they_name_another_method": ["At the other charge's structure Ca_Hf–Si_Hf(0) has a lower electronic state than the one whose values are given: by 0.54 eV in HSE06 (net spin 2 μB), 0.61 eV in DD-r²SCAN (net spin 2 μB), 0.60 eV in HISS (net spin 0 μB) and 0.42 eV in r²SCAN (net spin 2 μB).", "Ca_Hf–Si_Hf(-1) is never the lowest charge (a negative U), by at least 0.22 eV: 0 and -2 are equal at 1.58 eV from the valence band's edge.", "In r²SCAN the relaxation energy of Ca_Hf–Si_Hf(0) is from a calculated point that the curves leave out, where the carrier has partly spread. The extended curve passes above it, at 1.63 eV, since the spreading lowers that point and the extension can overshoot."]}, "run_times": ["HSE06 relaxation and search for lower electronic states in our DFT code, 3 runs (144 atoms): 30 to 37 s each on one H100.", "HSE06 in our DFT code: both charges' relaxations, the points of both curves, and the searches for lower electronic states (144 atoms): 255 s on one H100.", "HSE06 relaxation of the perfect supercell, and band edges in the primitive cell, in our DFT code (144 atoms): 19 s on one H200.", "HSE06 electron–phonon couplings with the band edges in our DFT code (144 atoms): 82 s on one H100.", "DD-r²SCAN in our DFT code: both charges' relaxations, the points of both curves, and the searches for lower electronic states (144 atoms): 362 s on one H100.", "DD-r²SCAN relaxation of the perfect supercell, and band edges in the primitive cell, in our DFT code (144 atoms): 17 s on one H200.", "HISS in our DFT code: both charges' relaxations, the points of both curves, and the searches for lower electronic states (144 atoms): 415 s on one H100.", "HISS relaxation of the perfect supercell, and band edges in the primitive cell, in our DFT code (144 atoms): 49 s on one H200.", "r²SCAN in our DFT code: both charges' relaxations, the points of both curves, and the searches for lower electronic states (144 atoms): 1,907 s on 32 vCPUs (AMD EPYC 9755).", "r²SCAN relaxation of the perfect supercell, and band edges in the primitive cell, in our DFT code (144 atoms): 20 s on 32 vCPUs (AMD EPYC)."]}